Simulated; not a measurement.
{"fragment": "CHCCHCHC", "formula": "C5H3", "face": "η₂-CuAl(001)", "about": "Part of a network of reactions for the thermal atomic layer deposition of CuAl on itself. The slab was cut from the crystal at rev-vdW-DF2's lattice (a = 12.064, b = 4.085, c = 6.914 Å), and is 11.3 Å thick, with its lowest 70% of atoms held and Al and Cu outermost. That cell is monoclinic, with β = 124.9°. In rev-vdW-DF2 it had the lowest surface energy of 43 endings of 6 low-index faces that aren't polar, each in its smallest cell, at chemical potentials midway between those of the film's equilibria with its two neighbouring solids. In rev-vdW-DF2's tests of this slab with Cl, CO and an adatom, a finer k-mesh than the energies' moved an energy of adsorption by up to 0.02 eV (1.6%), a wider cell (where the site was the same) by 0.01 eV (1.1%), and more held layers by 0.05 eV (3.6%), where the percentages are of those energies' mean size. The film is taken to be this form of the crystal, though it may grow in another, or be amorphous.", "method": "Plane-wave PAW DFT. rev-vdW-DF2 made the structures and vibrations, from starts that learned potentials proposed, and r²SCAN+rVV10, optB88-vdW and RPBE are single points on those structures. optB88-vdW is close kin to rev-vdW-DF2, so their agreement shows little, and RPBE has no dispersion, so it binds large fragments too weakly. A star marks what is adsorbed. Each fragment is alone in its cell on a clean face, where a film that grows is crowded and rough. Energies are electronic, with no zero-point energy unless they say so. The slab is Al60Cu55, with its lowest 80 atoms held, in a cell of 1.23 nm² by 27.5 Å, with a dipole correction. Its k-mesh is 2×2 shifted for structures and 3×3 shifted for energies, which are extrapolated from a Gaussian smearing of 0.2 eV. Each energy had a search for lower electronic states. rev-vdW-DF2's also tested for a magnet, and the other methods have spin only where it found one. Free molecules and solids were relaxed in rev-vdW-DF2 too, in cells and meshes of their own, and each method has one cutoff for them and the slab. Atoms count as bonded within 1.22 times the sum of their covalent radii plus 0.1 Å, and hollows of different stacking aren't told apart. Wavenumbers are with the slab held still, so by the reduced mass the stretch of a bond to one of its atoms is too low, by up to about half where that atom is much the lighter.", "search": "The learned potential PET-MAD relaxed 112 starts, which were made by docking it at random sites. It then tried 96 changes to the lowest. Another learned potential relaxed 144 more starts. DFT relaxed 5 of the proposed structures.", "known_errors": ["Against 9 binding energies of H, O and small molecules on Ru, Rh and Ir, derived from measurements, the mean absolute error was 0.33 eV (29% of the mean size) in rev-vdW-DF2, 0.49 (43%) in r²SCAN+rVV10, 0.33 (29%) in optB88-vdW and 0.29 (25%) in RPBE. In rev-vdW-DF2, all of them were too strong. RPBE's error is mostly that of NH₃ and two alkanes, which it binds too weakly or not at all. In rev-vdW-DF2, 7 differences between them of over 0.2 eV (0.61 on average) were 25% off, and 100% had the right sign. So rev-vdW-DF2 missed our pass mark (0.2 eV and 25%, with differences under 50% off and 85% right in sign). Trends between faces are barely tested. No measured case had a halogen, a precursor or a large ligand, or was on Mo or a compound.", "A random 75 early fragments were searched again, about three times as hard and from another seed. In rev-vdW-DF2 that found a state over 0.1 eV lower (3% of a mean formation energy) in 6 of them, by at most 0.8 eV. The larger ones among them had had about 50 to 65 starts on PET-MAD, where later ones have 112."], "first_starts_that_became_something_else_on_PET-MAD": {"cyclo[CCHCCHCH]*": 2, "cyclo[CCH(CCH)CH]*": 2, "[CH][C]1[C]2[CH][CH]12*": 1, "cyclo[C(CH)CCHCH]*": 1}, "formation_energy_eV": {"reaction": "5 CH4(g) → CHCCHCHC* + 8.5 H2(g)", "rev-vdW-DF2": 6.72, "r²SCAN+rVV10": 7.61, "optB88-vdW": 6.45, "RPBE": 8.01, "range": "1.56 eV, 22% of their mean size (1.16 eV without RPBE)", "signs": "agree"}, "in_rev-vdW-DF2": {"bonded": "C to 2 Al and 2 Cu; C to 1 Al (×2)", "bonds_to_the_slab_Å": {"C1–Al(s)": [1.93, 2.04], "C1–Cu(s)": [2.16, 2.17], "C6–Al(s)": [1.99], "C7–Al(s)": [1.99]}, "own_bonds_Å": {"C1–C2": 1.47, "C2–H3": 1.1, "C2–C4": 1.38, "C4–H5": 1.1, "C4–C6": 1.44, "C6–C7": 1.36, "C7–H8": 1.1}, "bader_charge_e": -2.89, "bader_charges_e": {"C1": -1.52, "C2": -0.03, "H3": 0.01, "C4": -0.04, "H5": 0.02, "C6": -0.63, "C7": -0.7, "H8": 0.0}, "work_function_eV": {"clean": 4.09, "with_it": 4.27}, "d_band_centre_of_the_bonded_atoms_when_clean_eV": -3.45, "largest_move_of_a_slab_atom_Å": 0.56, "poses_and_their_eV_above_it_on_the_structures_mesh": [["C to 2 Al and 2 Cu; C to 1 Al (×2)", 0.0], ["C to 2 Al and 2 Cu; C to 1 Al (×2)", 0.02], ["C to 2 Al and 2 Cu; C to 1 Al; C to 1 Al and 1 Cu", 0.27], ["C to 2 Al and 2 Cu; C to 1 Al; C to 2 Al", 0.44], ["C to 2 Al and 2 Cu; C to 2 Al and 1 Cu (×2)", 0.56]], "structure_Å": "C1 0.00 0.00 1.02; C2 -0.02 0.33 2.45; H3 -0.32 -0.44 3.17; C4 0.28 1.60 2.92; H5 0.17 1.82 3.99; C6 0.64 2.62 1.97; C7 0.45 3.97 2.04; H8 0.07 4.41 2.98; Al(s) -0.81 -1.44 0.03; Cu(s) -1.58 1.02 -0.07; Cu(s) 1.71 -0.88 0.03; Al(s) 0.94 1.64 0.26; Al(s) 0.59 4.95 0.32"}, "run_times": ["a search for a fragment's poses with the learned potential PET-MAD (123 atoms): 871 s on 16 vCPUs (AMD EPYC).", "relaxations with a learned potential, and not DFT (123 atoms): 18 s on one shared H100.", "rev-vdW-DF2 relaxation of a slab, 6 runs (115 to 123 atoms): 102 to 419 s each on 16 vCPUs (AMD EPYC, Intel Xeon).", "rev-vdW-DF2 single point on a slab, with a search for lower electronic states, 3 runs (115 to 123 atoms): 61 to 945 s each on 16 vCPUs (Intel Xeon).", "r²SCAN+rVV10 single point on a slab, with a search for lower electronic states, 2 runs (115 to 123 atoms): 171 to 258 s each on 16 vCPUs (AMD EPYC).", "optB88-vdW single point on a slab, with a search for lower electronic states, 2 runs (115 to 123 atoms): 96 to 266 s each on 16 vCPUs (AMD EPYC, Intel Xeon).", "RPBE single point on a slab, with a search for lower electronic states, 2 runs (115 to 123 atoms): 43 to 52 s each on 16 vCPUs (AMD EPYC).", "rev-vdW-DF2 force constants of an adsorbate by finite differences in the DFT code, 2 runs (123 atoms): 428 to 577 s each on 16 vCPUs (AMD EPYC)."]}